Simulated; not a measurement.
{"formula": "Cs2RbAgCl4", "space_group": "Cmcm", "property": "refractive index and optical absorption", "method": {"name": "r²SCAN+rVV10 by independent particles, moved to HSE06's gap, without excitons, local fields, phonons or spin–orbit coupling", "program": "dft", "known_error": "In our tests on 54 crystals with direct gaps over 1.2 eV, it missed the refractive index measured below the gap by 3% on average, while Abbe numbers were about a quarter too high, and absorption near the edge was often only half the measured."}, "notes": ["The onsets rest on HSE06's gap, which is too narrow in such halides, and leave out excitons, which lower a real edge and so take back part of that error. In our tests on five, that gap lay from 1.5 eV under the measured edge of absorption to 0.3 above it.", "The remaining notes are on the crystal's structure and ground state.", "r²SCAN+rVV10 puts Cu's and Ag's filled d levels too high, so such a compound's gap is typically 1 to 2 eV too narrow, and can close."], "values": {"refractive_index_at_long_wavelengths": 1.63, "electronic_permittivity": 2.66, "refractive_index_at_589_nm": 1.65, "refractive_index_at_589_nm_by_polarisation": {"along a": 1.67, "along b": 1.65, "along c": 1.64}, "birefringence_at_long_wavelengths": 0.021, "birefringence_at_589_nm": 0.025, "abbe_number": 40, "onset_of_direct_absorption_at_1_per_μm_eV": 4.67, "onset_above_band_gap_eV": 0.1, "onset_of_direct_absorption_at_10_per_μm_eV": 5.22, "direct_absorption_at_589_nm_per_μm": 0, "efficiency_of_an_ideal_solar_cell_0.5_μm_thick_by_direct_absorption_percent": 0.0}, "structure": {"cell": {"a": 4.551, "b": 14.707, "c": 16.972}, "sites": [["Cs", "8f", 0, 0.3545, 0.0563], ["Rb", "4c", 0, 0.0984, 0.25], ["Ag", "4c", 0, 0.828, 0.25], ["Cl", "4a", 0, 0, 0], ["Cl", "4c", 0, 0.4211, 0.25], ["Cl", "8f", 0, 0.2932, 0.6398]], "relaxed_in": "r²SCAN+rVV10", "starting_structure": "a calculated one from the Alexandria database"}, "ground_state": {"method": "r²SCAN+rVV10", "program": "dft", "energy_above_hull_meV_per_atom": 75, "magnetic_order": "none"}, "notes_on_the_results": {"notes": ["Every transition is moved up by 1.01 eV, which makes the least direct gap 4.57 eV, as in HSE06. That is also its band gap.", "The transition across r²SCAN+rVV10's least direct gap, at Γ, is weak: its Kane energy 2|p|²/m is 0.33 eV, as a mean over polarisations (0.00 along a, 0.00 along b and 1.0 along c). The first transition at that point whose mean Kane energy is 1 eV or more lies 0.10 eV higher.", "Some polarisation reaches 1 per μm at 4.62 eV, and at 4.75 eV all of them do, a spread of 0.13 eV. By axis, it is first reached at 4.66 eV along a, 4.75 eV along b and 4.62 eV along c.", "Up to 12 eV, the mean ε₂, smoothed by 0.1 eV, has peaks of 0.65 at 5.2 eV, 2.7 at 8.5 eV and 3.3 at 10.3 eV."]}, "run_times": {"this_property": ["HSE06 single point with band energies (16 atoms, 12 k-points, bands at 3 k-points): 32 s on 16 vCPUs (Intel Xeon).", "r²SCAN+rVV10 single point with independent-particle optics (16 atoms, 40 k-points, 20-point k-mesh for the optics, 171 bands, k·p interpolation between the k-points): 2.0 min on 4 vCPUs (Intel Xeon).", "r²SCAN+rVV10 single point with independent-particle optics (16 atoms, 40 k-points, 1 k-point for the optics, 45 empty bands): 1.9 min on 4 vCPUs (Intel Xeon).", "Together these used 24 vCPU-minutes."]}}